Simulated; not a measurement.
{"title": "The residual resistivity of RhSi (MnP type) with vacancies on sites of Si, 12.0 for each 100 of all its sites, which is 24% of its Si sites", "composition, at.%": {"Si": 43.2, "Rh": 56.8}, "the perfect crystal": "RhSi (MnP type), Pnma (62)", "series": ["The residual resistivity of RhSi (MnP type) with vacancies on sites of Si", "The residual resistivity of RhSi (MnP type) with defects, about 12 for each 100 of all the crystal's sites", "The residual resistivity of silicides with vacancies on sites of Si, about 12 for each 100 of all the crystal's sites"], "method": "The Kubo–Greenwood formula, summed by our own script on the levels and velocities of plane-wave PAW DFT in VASP 6.6.1, in r²SCAN, PBEsol and LDA, all on structures that PBEsol relaxed at 400 eV on 2×2×2 k-points. Each method has one self-consistent run on each cell, on 8 other inequivalent k-points, at 400 eV, with a Gaussian smearing of 0.1 eV and the PBE PAW datasets Si and Rh. The runs have no spin, and no moments were tried. A periodic cell conducts perfectly by itself, so each one's conductivity, as a mean over directions, was summed with an added scattering rate η of 0.1 to 0.5 eV (a Lorentzian's half width), and fitted to 1/(ρ + aη) + cη. The result is the cells' mean ρ, and the extrapolation is our own. The atoms are at rest, so it leaves out phonons, as well as grain boundaries, surfaces, spin–orbit coupling and localisation beyond the cell.", "structures found by": "Three supercells of different shapes each had 100 Si and 100 Rh sites. In each, 24 random Si atoms were taken out. Each cell was shaken and relaxed on the learned potential PET-MAD, and PBEsol then relaxed its atoms and its cell. The disorder is frozen in, and wasn't annealed. We didn't calculate whether the crystal would hold so much, or would hold it in this form, so a real film may instead have other defects, clusters or a second phase.", "our tests": "We compared about 680 of our results with about 3 defects for each 100 sites, in PBEsol, with the dilute limit by another method and program, which they needn't match exactly. In hosts with ample carriers, about 530 defects with no spin gave a median of 0.99 times that limit, with four fifths between 0.78 and 1.22 times, and all between 0.3 and 2.5. Another 70 weak scatterers, whose limit is under 5 µΩ·cm, gave 0.8 to 2.3 times, and 34 that were run with spin 0.2 to 1.9. In semimetals and other hosts with few carriers, 46 gave 0.1 to 3.3 times. That leaves out the cases that we call unresolved and ten whose guests lay in another place, and no larger amount was compared. The functionals share these errors, so their spread is no bound on them.", "lab check": "This method narrowly passed its lab check on crystals. r²SCAN (or PBEsol, for three with moments) was off by a factor of 1.32 on average, where our limit for passing is 1.35, against the measured residual resistivities of 21 crystals with 2 to 26% of vacancies or solutes. It gave 0.6 to 1.3 times the measured value, but 3.5 times for one nitride whose perfect crystal is unstable. It put in the right order all ten pairs that differ only in amount, and whose measured values differ by over 20%. None had interstitials or exchanged atoms, and none was of NiAl, TiN, Ru, Mo, Rh or Ir.", "doubts": ["Some of these results are doubtful; see the notes after them."], "results": {"r²SCAN": {"the residual resistivity, in µΩ·cm": 173, "the same from each cell alone, µΩ·cm": [194, 134, 192], "the same from η of 0.2 to 0.6 eV, µΩ·cm": 179, "states at the Fermi level, per eV and atom": 0.4, "the perfect crystal's states there": 0.26}, "PBEsol": {"the residual resistivity, in µΩ·cm": 172, "the same from each cell alone, µΩ·cm": [193, 134, 188], "the same from η of 0.2 to 0.6 eV, µΩ·cm": 177, "states at the Fermi level, per eV and atom": 0.43, "the perfect crystal's states there": 0.28}, "LDA": {"the residual resistivity, in µΩ·cm": 170, "the same from each cell alone, µΩ·cm": [191, 133, 187], "the same from η of 0.2 to 0.6 eV, µΩ·cm": 175, "states at the Fermi level, per eV and atom": 0.43, "the perfect crystal's states there": 0.29}}, "the methods' range, as % of their mean": 2, "the resistivity over the number of defects for each 100 of all the sites, µΩ·cm": {"r²SCAN": 14, "PBEsol": 14, "LDA": 14}, "each element's rough share of the states at the Fermi level within the atoms' spheres, in r²SCAN, %": {"Si": 8, "Rh": 92}, "the relaxed cells, in PBEsol": {"density, g/cm³": 8.49, "the perfect crystal's density, g/cm³": 8.05, "swelling over the perfect crystal with as many sites, % by volume (unsure by 0.5 points or more)": -10.0, "the largest principal strain of any cell against the perfect crystal, at equal volumes, % (unsure by up to 2 points)": 10.7, "rms move of the atoms from their sites, Å": 0.73, "shortest and typical distance from an atom of the first element to the nearest of the second, Å": {"Si–Si": [2.41, 2.67], "Si–Rh": [2.25, 2.34], "Rh–Rh": [2.53, 2.77]}}, "the first cell": {"vectors, Å": [[-5.006, 10.976, 0.89], [-11.091, -6.427, -6.276], [-6.137, -2.323, 12.708]], "atoms, Å": [["Si", -9.1, -1.98, -3.09], ["Si", -15.0, -1.22, 7.53], ["Si", -9.76, -0.06, -1.76], ["Si", -12.93, 0.22, 6.84], ["Si", -14.8, 1.49, 1.12], ["Si", -15.63, 0.12, 4.29], ["Si", -11.97, 1.67, 3.66], ["Si", -6.89, 2.89, 0.32], ["Si", -14.99, 1.75, 7.4], ["Si", -9.63, 2.81, -2.06], ["Si", -12.2, 1.86, 9.95], ["Si", -12.82, 3.22, 6.73], ["Si", -14.7, 4.34, 0.86], ["Si", -15.66, 3.11, 4.09], ["Si", -6.93, 5.85, 0.45], ["Si", -15.02, 4.67, 7.23], ["Si", -9.77, 5.88, -2.25], ["Si", -12.28, 4.86, 9.9], ["Si", -12.76, 6.06, 6.6], ["Si", -9.7, -3.59, -0.08], ["Si", -10.55, -4.99, 3.11], ["Si", -11.87, 7.31, 3.38], ["Si", -6.99, 8.88, 0.22], ["Si", -10.11, -3.39, 6.32], ["Si", -10.92, -4.6, 9.51], ["Si", -7.25, -3.13, 8.79], ["Si", -7.87, -1.82, 5.45], ["Si", -9.24, -1.28, 3.32], ["Si", -9.49, 0.14, 6.62], ["Si", -9.74, -0.88, 9.63], ["Si", -5.26, -1.55, 9.44], ["Si", -7.06, 1.01, 6.38], ["Si", -9.11, 1.5, 1.19], ["Si", -9.5, 3.05, 4.38], ["Si", -9.21, 2.67, 7.12], ["Si", -6.74, 2.04, 9.95], ["Si", -7.27, 5.14, 7.19], ["Si", -9.0, 4.37, 1.08], ["Si", -18.36, -2.81, 7.0], ["Si", -10.09, 3.51, 10.58], ["Si", -17.77, -1.34, 3.75], ["Si", -9.2, 7.4, 0.97], ["Si", -9.77, 5.88, 4.18], ["Si", -6.4, 7.48, 3.52], ["Si", -9.31, 7.68, 7.25], ["Si", -10.14, 6.43, 10.57], ["Si", -17.76, 1.64, 3.49], ["Si", -18.31, 2.75, 0.32], ["Si", -3.88, -0.44, -0.2], ["Si", -4.95, -2.01, 3.07], ["Si", -1.41, -0.43, 2.36], ["Si", -18.49, 1.44, 7.2], ["Si", -4.5, -0.32, 6.19], ["Si", -3.46, 3.04, 0.48], ["Si", -5.38, 0.95, 2.87], ["Si", -13.94, -4.69, -2.17], ["Si", -13.44, -6.51, 6.27], ["Si", -14.93, -4.51, 1.59], ["Si", -12.7, -3.22, 0.55], ["Si", -3.54, 6.05, 0.61], ["Si", -4.62, 3.7, 4.06], ["Si", -11.86, -1.7, -2.6], ["Si", -13.05, -2.96, 6.89], ["Si", -14.79, -1.47, 1.15], ["Si", -15.69, -2.79, 4.34], ["Si", -12.04, -1.35, 3.75], ["Si", -12.57, -0.07, 0.58], ["Si", -15.3, -0.11, -2.0], ["Si", -11.81, 1.32, -2.66], ["Si", -12.57, 2.96, 0.45], ["Si", -20.89, 1.64, 7.32], ["Si", -15.38, 2.69, -2.19], ["Si", -11.8, 4.26, -2.8], ["Si", -12.51, 5.86, 0.31], ["Si", -15.91, -6.24, 6.3], ["Si", -10.49, -5.25, -3.29], ["Rh", -14.4, -4.84, 7.6], ["Rh", -8.12, -1.54, -0.95], ["Rh", -10.85, -3.08, -4.23], ["Rh", -5.79, -0.75, -1.66], ["Rh", -13.93, -2.45, 9.21], ["Rh", -8.04, 1.3, -0.99], ["Rh", -10.58, -0.19, -4.05], ["Rh", -11.66, -0.33, 10.86], ["Rh", -13.74, 0.07, 2.72], ["Rh", -13.92, 1.67, 5.19], ["Rh", -16.6, 0.01, 2.07], ["Rh", -11.11, 1.82, 5.85], ["Rh", -13.93, 0.37, 9.04], ["Rh", -7.98, 4.37, -1.19], ["Rh", -16.76, 0.33, 8.43], ["Rh", -5.19, 4.51, -0.53], ["Rh", -13.66, 3.02, 2.62], ["Rh", -13.92, 4.55, 5.13], ["Rh", -16.51, 2.99, 1.87], ["Rh", -11.47, 4.26, 4.35], ["Rh", -13.97, 3.33, 8.94], ["Rh", -7.99, 7.23, -1.23], ["Rh", -16.77, 3.18, 8.23], ["Rh", -11.34, 5.0, 12.1], ["Rh", -13.51, 5.77, 2.5], ["Rh", -8.83, -3.53, 4.07], ["Rh", -11.17, -5.16, 0.87], ["Rh", -11.06, 7.5, 5.6], ["Rh", -13.95, 6.2, 8.79], ["Rh", -9.16, -3.15, 10.27], ["Rh", -11.69, -4.94, 7.32], ["Rh", -11.41, 7.92, 11.9], ["Rh", -8.45, -2.41, 1.45], ["Rh", -8.7, 0.72, 4.55], ["Rh", -10.99, -2.74, 2.16], ["Rh", -6.13, -0.46, 4.54], ["Rh", -8.87, -1.92, 7.62], ["Rh", -8.75, -0.79, 11.7], ["Rh", -11.42, -2.4, 8.57], ["Rh", -6.42, -0.13, 10.9], ["Rh", -7.63, 0.04, 2.08], ["Rh", -7.48, 3.22, 5.61], ["Rh", -10.84, 0.14, 2.28], ["Rh", -4.99, 2.01, 5.74], ["Rh", -8.35, 0.81, 8.55], ["Rh", -8.5, 2.2, 11.77], ["Rh", -11.18, 0.53, 8.33], ["Rh", -16.85, -4.17, 5.83], ["Rh", -7.92, 2.94, 2.61], ["Rh", -9.47, 5.16, 6.43], ["Rh", -10.8, 3.0, 2.04], ["Rh", -5.35, 4.96, 5.83], ["Rh", -8.33, 3.62, 9.04], ["Rh", -19.59, -1.34, 5.41], ["Rh", -11.12, 3.41, 8.39], ["Rh", -16.77, -1.3, 5.91], ["Rh", -8.03, 6.02, 2.55], ["Rh", -8.28, 7.55, 5.07], ["Rh", -10.77, 5.8, 1.95], ["Rh", -16.53, 1.38, -0.55], ["Rh", -8.35, 6.44, 8.97], ["Rh", -19.61, 1.56, 5.1], ["Rh", -11.12, 6.26, 8.32], ["Rh", -16.74, 1.66, 5.68], ["Rh", -8.08, 8.99, 2.4], ["Rh", -3.3, -0.55, 4.01], ["Rh", -5.83, -2.02, 0.89], ["Rh", -16.55, 4.22, -0.82], ["Rh", -19.46, 2.98, 2.5], ["Rh", -14.66, -6.65, 4.23], ["Rh", -6.09, -1.84, 7.11], ["Rh", -16.74, 4.53, 5.59], ["Rh", -3.2, 0.97, 1.69], ["Rh", -13.55, -5.57, -0.03], ["Rh", -5.74, 0.76, 0.52], ["Rh", -11.73, -3.93, -1.62], ["Rh", -13.04, -5.34, 2.7], ["Rh", -14.09, -4.25, 5.06], ["Rh", -5.64, 0.59, 8.28], ["Rh", -11.66, -3.58, 4.65], ["Rh", -13.7, -2.93, -3.58], ["Rh", -13.64, -1.56, -0.97], ["Rh", -5.27, 3.09, 1.96], ["Rh", -10.93, -1.53, -0.37], ["Rh", -13.76, -2.78, 2.75], ["Rh", -13.95, -1.32, 5.3], ["Rh", -16.65, -2.85, 2.15], ["Rh", -11.25, -1.22, 5.98], ["Rh", -13.46, -0.16, -3.58], ["Rh", -13.64, 1.39, -1.08], ["Rh", -5.21, 5.87, 2.2], ["Rh", -10.88, 1.48, -0.4], ["Rh", -13.49, 2.68, -3.71], ["Rh", -13.68, 4.23, -1.27], ["Rh", -5.27, 8.93, 1.9], ["Rh", -10.81, 4.36, -0.61], ["Rh", -13.55, 5.48, -3.96], ["Rh", -8.76, -4.01, -2.18], ["Rh", -11.41, -5.48, -5.53], ["Rh", -10.82, 7.3, -0.7]]}, "notes_on_the_results": {"doubts": ["In the relaxation up to 38% of a cell's atoms on sites moved by over 0.6 Å, so the lattice has partly rebuilt itself, and the name says only how it began.", "A cell changed its shape by 11%, which a film's surroundings might not allow.", "A relaxation stopped early, with forces of up to 0.35 eV/Å and pressures of up to 0.2 GPa."]}, "run_times": ["relaxations with the learned potential PET-MAD, and not DFT, 4 runs (176 to 200 atoms): 24 to 618 s each on 4 vCPUs (Intel Xeon).", "PBEsol relaxation, in VASP, 8 runs (176 to 200 atoms): 1,104 to 4,394 s each on 32 vCPUs (AMD EPYC, Intel Xeon).", "r²SCAN single point with optical matrix elements, in VASP, 6 runs (176 to 200 atoms): 1,549 to 2,735 s each on 32 vCPUs (AMD EPYC, Intel Xeon).", "PBEsol single point with optical matrix elements, in VASP, 6 runs (176 to 200 atoms): 848 to 1,851 s each on 32 vCPUs (AMD EPYC, Intel Xeon).", "LDA single point with optical matrix elements, in VASP, 6 runs (176 to 200 atoms): 1,142 to 1,695 s each on 32 vCPUs (AMD EPYC, Intel Xeon)."]}